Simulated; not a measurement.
{"material": "amorphous Al₇₆Si₂₄ oxynitride with 20% N", "family": "silicate glasses and oxynitrides", "design": {"base": "Al", "second": "Si", "second_percent": 24, "third": null, "third_percent": 0, "fourth": null, "fourth_percent": 0, "nitrogen": 20}, "nominal_atomic_percent": {"Al": 30.74, "N": 11.91, "O": 47.65, "Si": 9.71}, "method": "One cell of this glass, which learned potentials quenched from the melt and DFT then relaxed. One cell's values scatter about the glass's. Springs kept the hot anions from pairing. So fast a quench leaves more disorder than a real glass has, and the composition may really crystallise or unmix. VASP then calculated the cells in r²SCAN+rVV10 at one k-point, without spin. A cell counts as relaxed if no force is over 0.15 eV/Å. A learned potential proposes how the ions follow a strain or a field, and directions in which it slides are pinned. That can leave one cell's modulus a fifth too high. The moduli are Voigt's averages, an upper bound. Neighbours are counted within 1.32 times the cation's usual distance to its three nearest anions, and their means are over the cations. The mean bond length averages each kind of bond's median. The formation energy is from the elements' crystals and molecules, whose runs had their own cutoff and k-meshes, with no correction. The electrons' responses are plain r²SCAN's. The spectrum is of independent electrons on a finer mesh, with the empty bands raised by HSE06's shift. Tauc's line is fitted where α is 30,000 to 200,000 per cm, and no gap is given where it ends well below the cells' lowest transitions. The index is at 633 nm, from ε∞ in a finite field, with that spectrum's dispersion.", "check_against_measurements": {"summary": "Against measurements on dense films and bulk glasses of oxides and oxynitrides, this method's mean error, and its root-mean-square error in a change, were: density 1% low and 5% (45 cases); Young's modulus 18% low and 21% (29 cases); index 1% high and 3% (34 cases); dielectric constant κ 3% low and 37% (76 cases); Tauc gap 13% low and 23% (31 cases, and 1 with no value). Over amorphous materials of all sorts, they were 1% high and 2% for 50 bond lengths, and 1% high and 13% for 53 coordination numbers. No formation energy or thermal conductivity was compared.", "properties": {"density": {"bar": "met", "least_change_taken_as_resolved": "12%"}, "Young's modulus": {"bar": "missed, with an error in a change of 21% (23% among films), against a bar of 11% and 64% for predicting no change", "least_change_taken_as_resolved": "26%"}, "refractive index": {"bar": "missed, with an error in a change of 4.1% among films, against a bar of 3.5% and 19% for predicting no change", "least_change_taken_as_resolved": "7%"}, "dielectric constant κ": {"bar": "missed, with an error in a change of 37% (45% among films), against a bar of 15% and 90% for predicting no change", "least_change_taken_as_resolved": "57%"}, "Tauc gap": {"bar": "missed, with an error in a change of 23%, against a bar of 9% and 39% for predicting no change", "least_change_taken_as_resolved": "26%"}, "mean bond length": {"bar": "missed, with an error in a change of 2.7% among films, against a bar of 2% and 22% for predicting no change", "least_change_taken_as_resolved": "4%"}, "mean coordination number": {"bar": "missed, with an error in a change of 13% (15% among films), against a bar of 10% and 69% for predicting no change", "least_change_taken_as_resolved": "17%"}}}, "atoms_in_the_cell": {"Al": 30, "N": 12, "O": 47, "Si": 10}, "density_g_per_cm3": 3.168, "youngs_modulus_gpa": 163.914, "mean_coordination": 4.475, "mean_bond_length_angstrom": 1.805, "formation_energy_ev_per_atom": -2.747, "static_dielectric_constant": 9.108, "refractive_index": 1.752, "tauc_gap_ev": 5.532, "bulk_modulus_gpa": 122.064, "shear_modulus_gpa": 64.22, "electronic_dielectric_constant": 3.016, "hse06_gap_between_levels_at_gamma_ev": 5.24, "failures": [], "structure_from_the_learned_potential": {"cubic_cell_side_angstrom": 10.179, "positions_angstrom": {"Al": [[6.3, 10.072, 5.038], [6.697, 7.361, 5.46], [5.011, 2.251, 6.114], [4.611, 8.493, 7.525], [9.903, 1.324, 7.857], [6.323, 4.69, 4.093], [7.743, 10.106, 2.272], [8.401, 3.63, 9.123], [4.943, 6.738, 2.669], [6.3, 8.387, 10.113], [9.235, 8.376, 4.682], [7.69, 2.956, 5.991], [1.473, 7.023, 9.724], [8.894, 9.047, 9.563], [4.339, 3.591, 9.072], [1.18, 9.523, 6.056], [3.647, 9.27, 9.82], [5.527, 1.236, 9.283], [8.741, 6.334, 9.712], [5.111, 0.527, 2.242], [7.626, 7.217, 2.516], [2.678, 1.208, 8.201], [3.09, 1.398, 4.274], [9.494, 1.821, 0.81], [3.673, 8.509, 4.962], [0.759, 3.101, 6.047], [2.661, 2.258, 1.104], [0.293, 0.708, 3.489], [1.895, 6.527, 6.52], [1.299, 4.348, 8.934]], "N": [[1.468, 9.943, 2.417], [2.593, 4.042, 2.741], [3.644, 8.073, 3.195], [6.906, 1.232, 6.183], [2.244, 8.428, 0.546], [6.535, 6.571, 3.837], [2.458, 0.885, 10.077], [1.326, 5.699, 0.825], [4.354, 2.058, 7.979], [2.828, 3.778, 10.131], [10.178, 4.738, 3.154], [1.119, 2.241, 4.277]], "O": [[3.349, 7.581, 6.479], [8.593, 8.657, 2.962], [7.184, 1.698, 8.819], [6.071, 9.764, 8.216], [4.765, 0.949, 4.856], [6.371, 4.137, 2.411], [1.191, 0.517, 7.371], [2.601, 9.961, 5.107], [10.055, 7.657, 9.48], [10.077, 0.068, 0.174], [6.234, 9.75, 3.261], [3.637, 1.485, 2.495], [4.761, 7.931, 9.243], [7.567, 3.937, 7.494], [7.698, 8.812, 5.476], [7.694, 7.721, 9.243], [9.079, 1.109, 2.448], [8.107, 4.139, 4.66], [5.02, 4.871, 8.181], [7.613, 9.634, 0.556], [9.389, 2.283, 6.476], [6.201, 7.519, 1.479], [9.73, 2.329, 9.264], [5.007, 10.161, 0.464], [0.852, 2.533, 1.58], [10.082, 9.919, 4.885], [9.74, 4.865, 9.147], [9.035, 6.643, 4.599], [6.55, 1.528, 2.001], [7.312, 5.222, 9.427], [5.451, 2.836, 0.166], [8.133, 3.081, 0.712], [6.651, 6.434, 6.917], [5.995, 3.558, 5.472], [8.783, 10.073, 7.996], [1.858, 6.004, 8.275], [2.36, 5.358, 5.285], [3.463, 2.999, 5.141], [1.6, 3.048, 7.65], [0.091, 4.726, 5.96], [4.575, 5.245, 3.949], [0.944, 7.326, 2.838], [5.31, 8.673, 5.763], [8.903, 6.389, 1.442], [4.07, 5.912, 1.343], [0.739, 7.844, 6.114], [3.41, 9.688, 8.1]], "Si": [[2.172, 8.353, 2.401], [1.419, 9.988, 0.713], [6.557, 5.205, 7.939], [7.285, 0.535, 7.656], [1.023, 3.404, 3.01], [0.238, 6.051, 2.074], [3.264, 4.451, 4.342], [9.416, 5.105, 4.656], [6.623, 3.01, 1.362], [2.818, 4.959, 1.251]]}}, "structure_relaxed_by_dft": {"cubic_cell_side_angstrom": 10.176, "positions_angstrom": {"Al": [[6.298, 10.07, 5.035], [6.686, 7.367, 5.467], [5.009, 2.247, 6.114], [4.619, 8.486, 7.527], [9.908, 1.328, 7.857], [6.317, 4.692, 4.099], [7.742, 10.106, 2.267], [8.398, 3.628, 9.127], [4.948, 6.733, 2.678], [6.3, 8.376, 10.126], [9.227, 8.379, 4.687], [7.686, 2.965, 5.991], [1.472, 7.022, 9.717], [8.889, 9.043, 9.553], [4.335, 3.588, 9.062], [1.173, 9.517, 6.055], [3.645, 9.268, 9.819], [5.533, 1.224, 9.277], [8.74, 6.334, 9.71], [5.105, 0.521, 2.247], [7.634, 7.215, 2.536], [2.688, 1.196, 8.196], [3.089, 1.396, 4.274], [9.495, 1.826, 0.808], [3.669, 8.516, 4.964], [0.75, 3.108, 6.044], [2.667, 2.254, 1.098], [0.29, 0.704, 3.49], [1.89, 6.52, 6.518], [1.295, 4.345, 8.931]], "N": [[1.457, 9.934, 2.416], [2.599, 4.035, 2.736], [3.654, 8.082, 3.195], [6.906, 1.241, 6.169], [2.246, 8.422, 0.55], [6.525, 6.572, 3.846], [2.466, 0.873, 10.068], [1.328, 5.7, 0.824], [4.359, 2.054, 7.975], [2.826, 3.776, 10.124], [0.003, 4.731, 3.146], [1.116, 2.244, 4.277]], "O": [[3.342, 7.582, 6.478], [8.591, 8.665, 2.968], [7.188, 1.698, 8.807], [6.067, 9.766, 8.198], [4.76, 0.941, 4.859], [6.365, 4.135, 2.418], [1.197, 0.517, 7.366], [2.588, 9.961, 5.098], [10.053, 7.661, 9.475], [10.071, 0.071, 0.165], [6.241, 9.748, 3.263], [3.629, 1.478, 2.49], [4.769, 7.93, 9.246], [7.568, 3.942, 7.497], [7.694, 8.813, 5.488], [7.687, 7.715, 9.24], [9.077, 1.109, 2.446], [8.098, 4.139, 4.654], [5.016, 4.875, 8.18], [7.611, 9.63, 0.551], [9.381, 2.289, 6.48], [6.21, 7.513, 1.494], [9.73, 2.334, 9.259], [5.012, 10.154, 0.466], [0.857, 2.521, 1.575], [10.073, 9.922, 4.891], [9.734, 4.869, 9.146], [9.034, 6.647, 4.558], [6.545, 1.525, 2.002], [7.305, 5.218, 9.44], [5.453, 2.836, 0.159], [8.129, 3.075, 0.71], [6.655, 6.442, 6.924], [5.986, 3.567, 5.481], [8.786, 10.072, 7.989], [1.852, 6.003, 8.27], [2.358, 5.345, 5.291], [3.469, 2.99, 5.136], [1.594, 3.052, 7.643], [0.079, 4.733, 5.953], [4.57, 5.245, 3.948], [0.958, 7.32, 2.851], [5.305, 8.674, 5.766], [8.905, 6.401, 1.447], [4.073, 5.913, 1.353], [0.728, 7.834, 6.1], [3.412, 9.678, 8.095]], "Si": [[2.179, 8.353, 2.401], [1.416, 9.985, 0.712], [6.557, 5.21, 7.947], [7.288, 0.534, 7.636], [1.029, 3.399, 3.003], [0.247, 6.052, 2.075], [3.263, 4.444, 4.34], [9.41, 5.107, 4.64], [6.617, 3.01, 1.362], [2.82, 4.96, 1.245]]}}, "run_times": ["melt and quench on the learned potential PET-MAD-S 1.6 (with VASP's single points, to correct its pressure), 6 runs (99 to 104 atoms): 5,700 to 6,397 s each on 4 vCPUs (AMD EPYC).", "r²SCAN+rVV10 relaxation in VASP, 6 runs (99 to 104 atoms): 204 to 661 s each on 16 vCPUs (AMD EPYC).", "r²SCAN response to a field in VASP, 4 runs (99 to 104 atoms): 556 to 803 s each on 16 vCPUs (AMD EPYC).", "r²SCAN+rVV10 force constants in VASP, 4 runs (99 to 104 atoms): 377 to 669 s each on 16 vCPUs (AMD EPYC).", "r²SCAN+rVV10 elastic constants in VASP, 6 runs (99 to 104 atoms): 585 to 986 s each on 16 vCPUs (AMD EPYC).", "HSE06 levels in VASP, 4 runs (99 to 104 atoms): 108 to 123 s each on 16 vCPUs (AMD EPYC).", "r²SCAN optical spectrum in VASP, 4 runs (99 to 104 atoms): 339 to 386 s each on 16 vCPUs (AMD EPYC, Intel Xeon)."]}